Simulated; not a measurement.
{"formula": "La2Ag3Ga", "space_group": "Pmm2", "property": "plasma frequency and Fermi velocity", "method": {"name": "r²SCAN", "program": "The DFT code and BoltzTraP2 26.3.1", "known_error": "In our tests on 28 metals, its plasma frequencies missed the measured ones by 13% in the median and were mostly too high, most of all in the magnets Fe and FeSn, at 1.7 and 2.6 times the measured."}, "notes": ["BoltzTraP2 interpolated the bands from 602 irreducible k-points. The sums over the Fermi surface are at 300 K, without spin–orbit coupling. The plasma frequency is Drude's, unscreened. All electrons are taken to have one mean free path λ, which isn't calculated. Correlations that make electrons heavier are left out."], "values": {"plasma_frequency_eV": 3.53, "rms_fermi_velocity_1e5_m_per_s": 4.24, "resistivity_times_mean_free_path_1e-16_ohm_m2": 18.4, "lowest_plasma_frequency_eV": 3.06, "highest_plasma_frequency_eV": 3.82, "resistivity_times_mean_free_path_along_best_axis_1e-16_ohm_m2": 16.7, "resistivity_times_mean_free_path_along_worst_axis_1e-16_ohm_m2": 22.1}, "structure": {"cell": {"a": 3.733, "b": 4.691, "c": 8.334}, "sites": [["La", "1a", 0, 0, 0], ["La", "1b", 0, 0.5, 0.4938], ["Ag", "1c", 0.5, 0, 0.3229], ["Ag", "1c", 0.5, 0, 0.659], ["Ag", "1d", 0.5, 0.5, 0.8402], ["Ga", "1d", 0.5, 0.5, 0.1669]], "relaxed_in": "r²SCAN", "starting_structure": "a calculated one from the Alexandria database"}, "ground_state": {"method": "r²SCAN", "program": "dft", "energy_above_hull_meV_per_atom": 23, "magnetic_order": "none"}, "notes_on_the_results": {"notes": ["The plasma frequency is 3.82 eV along c, 3.67 along a and 3.06 along b, with a root mean square of 3.53. On their own k-mesh, these sums have 0.64 states per eV and atom at the Fermi level.", "The resistivity times λ is 16.7 × 10⁻¹⁶ Ω m² along a, 17.3 along c and 22.1 along b, with a harmonic mean of 18.4."]}, "run_times": {"this_property": ["r²SCAN single point with band energies (6 atoms, 336 k-points, bands at 100 k-points): 41 s on 4 vCPUs (AMD EPYC).", "r²SCAN single point with band energies, 4 runs (6 atoms, 336 k-points): from 17 s (bands at 245 k-points) to 24 s (bands at 602 k-points) on 16 vCPUs (AMD EPYC), summing to 79 s.", "BoltzTraP2, band interpolation and Boltzmann transport, 3 runs (6 atoms): from 5 s (6 bands, 245 irreducible k-points) to 7 s (7 bands, 602 irreducible k-points) on 4 vCPUs (AMD EPYC), summing to 18 s.", "Together these used 25 vCPU-minutes."]}}